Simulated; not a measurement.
{"formula": "ScPO4", "space_group": "I4_1/amd", "property": "lattice thermal conductivity", "of": {"temperature_K": 600}, "method": {"name": "the phonons' Boltzmann equation with three-phonon, four-phonon and isotope scattering, and wave-like tunnelling between branches, on forces from r²SCAN", "program": "The DFT code, phono3py 4.13 and FourPhonon 1.3, with our own scripts for the force constants", "known_error": "In our test of r²SCAN near 300 K on 44 crystals that are bonded in three dimensions, it lay typically 13% above single crystals' measured values and 50% above polycrystals', and one in ten was off by a factor of 2."}, "notes": ["The conductivity is a mean over directions, for the perfect lattice as it is at 0 K, whether or not that survives to this temperature.", "The force constants were fitted to the forces in 76 randomly displaced supercells, with Born charges found by perturbation theory with r²SCAN.", "The strongest bonds set the cubic forces' share, which says little of a loosely held atom.", "The carriers' medians are weighted by the heat that each mode carries, and that of the free path needn't be the product of the other two. These medians follow whichever modes still carry the heat, so more scattering can raise them.", "Branches are counted from the lowest at each wavevector.", "The phonons' mesh has 686 wavevectors, and a listed mode's share of the heat is that of all its equivalent wavevectors together. The modes nearest Γ also stand for the longer waves that the mesh misses, so their shares, and those of the lowest frequencies, depend on the mesh.", "Tunnelling between branches is in the conductivity, and is left out of the shares of the heat and of the medians.", "The grains' walls are taken to scatter every phonon. The values by axis within one grain have the bulk crystal's tunnelling.", "Wavevectors q are in the reciprocal axes of the conventional cell.", "The remaining notes are on the crystal's structure and ground state.", "The gap in r²SCAN is typically 20 to 30% too narrow, by our tests."], "structure": {"origin_choice": 2, "cell": {"a": 6.591, "c": 5.793}, "sites": [["Sc", "4a", 0, 0.75, 0.125], ["P", "4b", 0, 0.25, 0.375], ["O", "16h", 0, 0.0698, 0.2065]], "relaxed_in": "r²SCAN", "starting_structure": "a measured one from the Crystallography Open Database"}, "values": {"conductivity_W_per_m_K": 8.3, "conductivity_by_axis_W_per_m_K": {"a": 7.0, "b": 7.0, "c": 11}, "isotopically_pure_conductivity_W_per_m_K": 8.3, "conductivity_in_100_nm_grains_W_per_m_K": 6.9, "conductivity_by_axis_within_one_100_nm_grain_W_per_m_K": {"a": 5.7, "b": 5.7, "c": 9.2}, "frequency_below_which_heat_is_carried_in_100_nm_grains_cm-1": {"50%": 151, "90%": 379}, "percent_of_heat_by_the_lowest_three_branches_in_100_nm_grains": 54, "lattice_thermal_diffusivity_mm2_per_s": 2.4, "isochoric_heat_capacity_MJ_per_m3_K": 3.4, "heat_carriers": {"median_free_path_nm": 12, "median_speed_km_per_s": 4.4, "median_lifetime_ps": 2.2, "percent_of_heat_capacity_that_carries_half_the_heat": 2.0}, "frequency_below_which_heat_is_carried_cm-1": {"50%": 127, "90%": 347}, "percent_of_heat_by_frequency_cm-1": {"0 to 100": 34, "100 to 200": 36, "200 to 300": 18, "300 to 400": 6, "400 to 500": 2, "500 to 600": 1, "over 600": 4}, "percent_of_heat_by_branch": {"1": 29, "2": 18, "3": 14, "4": 6, "5": 2, "6": 3, "7 to 36": 28}, "modes_that_carry_the_most_heat": [{"branch": 1, "at": "q = (1/7, 0, 0)", "equivalent_wavevectors": 4, "frequency_cm-1": 22, "speed_km_per_s": 3.1, "lifetime_ps": 88, "percent_of_heat": 3.7}, {"branch": 3, "at": "q = (1/7, 0, 1/7)", "equivalent_wavevectors": 8, "frequency_cm-1": 106, "speed_km_per_s": 9.5, "lifetime_ps": 4.5, "percent_of_heat": 3.4}, {"branch": 1, "at": "q = (1/7, 0, 1/7)", "equivalent_wavevectors": 8, "frequency_cm-1": 49, "speed_km_per_s": 4.8, "lifetime_ps": 13, "percent_of_heat": 2.4}, {"branch": 3, "at": "q = (0, 0, 1/7)", "equivalent_wavevectors": 2, "frequency_cm-1": 87, "speed_km_per_s": 10, "lifetime_ps": 7.5, "percent_of_heat": 2.1}, {"branch": 2, "at": "q = (1/7, 0, 0)", "equivalent_wavevectors": 4, "frequency_cm-1": 38, "speed_km_per_s": 5.3, "lifetime_ps": 17, "percent_of_heat": 2.1}, {"branch": 3, "at": "q = (1/7, 0, 0)", "equivalent_wavevectors": 4, "frequency_cm-1": 65, "speed_km_per_s": 8.7, "lifetime_ps": 6.0, "percent_of_heat": 2.0}, {"branch": 3, "at": "q = (1/7, 1/7, 1/7)", "equivalent_wavevectors": 8, "frequency_cm-1": 118, "speed_km_per_s": 9.1, "lifetime_ps": 3.1, "percent_of_heat": 1.9}, {"branch": 4, "at": "q = (2/7, 1/7, 1/7)", "equivalent_wavevectors": 16, "frequency_cm-1": 153, "speed_km_per_s": 7.9, "lifetime_ps": 2.2, "percent_of_heat": 1.7}], "heat_capacity_weighted_anharmonic_linewidth_percent_of_frequency": 2.4, "cubic_forces_at_classical_thermal_displacements_percent_of_harmonic": 18, "four_phonon_percent_of_heat_carrying_phonons_scattering": 13, "tunnelling_percent_of_conductivity": 10}, "ground_state": {"method": "r²SCAN", "program": "dft", "energy_above_hull_meV_per_atom": 0, "magnetic_order": "none"}, "notes_on_the_results": {"notes": ["The conductivity would be 21% higher without four-phonon scattering, and 1% higher in the relaxation-time approximation.", "Our own correction for the longest sound waves, which phono3py's mesh samples poorly, gives 9% of the conductivity.", "Tunnelling isn't calculated again for the mean values without four-phonon scattering, with one isotope of each element and in grains, but is held at 0.82 W/(m K).", "By the fitted force constants, the lowest optical mode at Γ is 127 cm⁻¹, moving the atoms mostly perpendicular to c, with 100% of its kinetic energy on O; and the lowest mode of the waves that double the cell, at the zone-boundary point q = (0, 0, 1), is 114 cm⁻¹, moving the atoms mostly perpendicular to c, with 40% of its kinetic energy on Sc, 39% on O and 21% on P.", "A separate calculation of its harmonic spectrum, by frozen waves, found no imaginary mode at its own wavevectors."]}, "run_times": {"this_property": ["Drawing of randomly displaced supercells: 1 s on 4 vCPUs (AMD EPYC).", "r²SCAN single point, 38 runs: from 8 s (60 atoms, 9 k-points) to 20 s (60 atoms, 12 k-points) on 16 vCPUs (AMD EPYC), summing to 6.6 min.", "r²SCAN single point, 42 runs: from 9 s (36 atoms, 12 k-points) to 23 s (60 atoms, 6 k-points) on 4 vCPUs (AMD EPYC), summing to 12 min.", "r²SCAN DFPT permittivity and Born charges with their ground state (12 atoms, 72 k-points, further k-points of its own for the field's response): 6 s on 4 vCPUs (AMD EPYC).", "phono3py and FourPhonon, phonon Boltzmann transport with three-phonon scattering and randomly sampled four-phonon processes, after a fit of force constants to given forces (12 atoms, 686 three-phonon q-points): 2.9 min on 16 vCPUs (AMD EPYC).", "Together these used 3.3 vCPU-hours."]}}